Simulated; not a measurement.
{"film": "amorphous LaAlO₃", "gas": "H₂", "method": "Plane-wave PAW DFT in VASP 6.6.1, at Γ, in fixed periodic cells with one neutral molecule or atom of the gas. The learned potential PET-MAD-S 1.6, with D3, proposed the sites and paths, and chose the optimiser's steps. Any structure here was then relaxed on r²SCAN+rVV10's own forces, with a cutoff of 400 eV and VASP's standard PAW datasets for most non-metals. Those settings also gave the vibrations, and leave multiple bonds such as N₂'s about 1% too long. Energies are single points at those structures, with more accurate datasets and a cutoff of 600 eV, in r²SCAN+rVV10, rev-vdW-DF2, PBE0-D3(BJ) and r²SCAN. The last lacks long-range dispersion, and any of them may prefer another site or path than the first's. Spin is assumed to be absent. Energies have no zero-point or thermal term, unless they say so.", "cells": "The film is modelled by 6 periodic cells, with no surface, which were chosen from 8 for a low energy and a wide gap. First the learned potential PET-MAD-S 1.6 quenched them from the melt at a median of about 60 K/ps, with springs to keep hot anions from pairing. r²SCAN, in an earlier build of our DFT code, then aged each by keeping whichever of over 100 local disturbances lowered it, and r²SCAN+rVV10 relaxed it to zero stress. This case tried 5 of them, with their atoms relaxed again in VASP.", "check_against_measurements": "This case has no verdict of its own. r²SCAN+rVV10's medians, with zero-point energy, were compared with measurements by marks that were set beforehand. Plain, melt-quenched amorphous SiO₂ passes, against silica glass. For He, Ne, H₂, O₂, Ar and N₂ the barriers to diffusion are off by 0.11 eV (14%) on average, and the permeabilities, at 200 to 1,000 °C, by a factor of 5. With Kr too, the permeabilities' activation energies are off by 0.16 eV (19%). Ar's barriers are too high, and O₂'s and N₂'s too low. SiO₂ of ordinary density that was built by bond switching is too open: its permeabilities are about 30 times too high, and their activation energies just miss their mark of 25%. A looser set of four barriers to diffusion, whose real films may differ from these cells, is off by 44%, and misses its mark of 35%. He's in amorphous ZrSiO₄ is within 1%, and water's is too low by under 10% in SiO₂ and by about a quarter in porous SiCOH, but H₂'s in hydrogenated carbon is six times too high. Against membranes that probably have pores or defects, with no mark, the activation energies of He and H₂ in SiC:H are six to eight times too high, and in the most methylated SiCOH, He's is about 20% too high and CO₂'s a third of the measured one. So a deposited film may pass a gas far more easily than these cells do.", "known_errors": "These are of the barrier to permeation in r²SCAN+rVV10, with percentages of the values' mean size. A case's cells scatter by 0.42 eV (37%) on average, as a standard deviation, so a median of five is itself rough. In cells of 22 films, nearly all of light elements, eight k-points or single points in a second code (our DFT code) each moved it by under 0.01 eV (under 1%) on average. Relaxing at the final settings moved it by 0.02 eV (1%), mostly through one cell that fell by a fifth. In the learned potential, eight copies of the cell with one molecule lowered it by 0.04 eV (3%) on average, and by up to 0.12 eV, in the 20 that converged. A harder search from another seed gave the same value, to 0.03 eV, in 24 of 28 cells, a lower one in two, a higher one in one, and no path in one. ", "film_alone": {"atoms_in_a_cell": {"Al": 21, "La": 21, "O": 63}, "density_g_per_cm3": 4.96, "median_gap_at_Γ_eV": {"r²SCAN+rVV10": 4.14, "rev-vdW-DF2": 3.63, "PBE0-D3(BJ)": 6.0, "r²SCAN": 4.22}}, "definitions": "A cell's path is the lowest that was found on which the gas can go on without end, in any one direction, through the periodic film. A window is a narrow place between two voids, and a top is a maximum of the energy along a path. The barrier to permeation is the highest top's energy minus the free gas's, and is negative where the whole path lies below that. The barrier to diffusion is that top's energy minus the cell's lowest site's, for a gas that has come to equilibrium among the sites. The gas has to stay whole, with no new covalent bond, though it may bind to a metal's ion, and H₂O, NH₃, HF and H₂ to any cation. Nothing here includes pinholes, cracks, grain boundaries, pores wider than a cell or transport after a reaction, any of which can carry far more in a real film. The potential searched the windows, dropping any hop in which the gas reacts, and it alone shows that a path joins up. DFT converged those of its tops that could be the highest, and their rivals, and then relaxed to both sides of the highest. A ring is a loop of the film's bonds at that top. The gas is followed in straight lines from the top to the minima on both sides, and may cross the smallest ring well before or after the top, which counts only if that ring is still whole. A larger ring is also named if one was found around the gas at the top. A top's lowest vibration is taken for the one along the path, and is left out. The gas's vibrations are harmonic, with the film held. One whose force constant is negative or under 0.05 eV/Å² is listed as soft, and is raised to that wherever it's used. The film's strain energy is that of its atoms as they stand, with the gas taken away, minus the relaxed film's. Two of the film's atoms count as bonded up to 0.33 Å beyond their covalent radii's sum, but not a metal to a metal, Si or Ge, nor two cations that only share an edge. A bond is listed as broken or made only if their distance also changes by more than 0.5 Å.", "cells_with_a_value": 5, "doubts": ["Some of these results are doubtful; see the notes after them."], "median_barrier_to_permeation_eV": {"r²SCAN+rVV10": 1.32, "rev-vdW-DF2": 1.39, "PBE0-D3(BJ)": 1.22, "r²SCAN": 1.43}, "methods_with_dispersion_agree_on_that": {"on_the_sign": true, "spread_eV": 0.17, "as_a_percent_of_r²SCAN+rVV10's": 13}, "median_barrier_to_diffusion_eV": {"r²SCAN+rVV10": 1.24, "rev-vdW-DF2": 1.26, "PBE0-D3(BJ)": 1.23, "r²SCAN": 1.24}, "r²SCAN+rVV10's_medians_with_the_gas's_zero-point_energy_eV": {"permeation": 1.5, "diffusion": 1.28}, "rough_permeability": {"about": "By transition-state theory at each cell's highest top alone: (kT/h) × (q_top/q_gas) × exp(−E/kT) × L²/(3V) ÷ RT. E is the barrier to permeation with no zero-point energy, L the path's repeat and V the cell's volume. q_top is the partition function of the gas's vibrations there, less the lowest, and q_gas the free ideal gas's in a unit volume, both from the bottoms of their wells. Every method takes r²SCAN+rVV10's vibrations. For a dilute gas, the flux through a film is this times the difference in pressure, divided by the thickness. It leaves out other paths and tops, tunnelling, the film's own motion and any change in the film on heating. It's therefore uncertain by a power of ten at best, and by many where the barrier is high, the film is cold or the cells differ.", "median_log10_of_mol_per_m_s_Pa": {"25 °C": {"r²SCAN+rVV10": -38.3, "rev-vdW-DF2": -39.4, "PBE0-D3(BJ)": -36.3, "r²SCAN": -40.0}, "200 °C": {"r²SCAN+rVV10": -29.2, "rev-vdW-DF2": -29.9, "PBE0-D3(BJ)": -28.0, "r²SCAN": -30.3}, "400 °C": {"r²SCAN+rVV10": -24.7, "rev-vdW-DF2": -25.2, "PBE0-D3(BJ)": -23.8, "r²SCAN": -25.5}}, "r²SCAN+rVV10's_in_each_cell": {"25 °C": [-38.3, -37.4, -39.0, -35.7, -40.5], "200 °C": [-29.2, -28.6, -29.7, -27.6, -30.6], "400 °C": [-24.7, -24.2, -25.0, -23.5, -25.7]}}, "by_cell": {"cell 1": {"search": "The potential tried 72 windows and relaxed 88 hops among 64 sites, in 47,050 force calls. The path repeats after 11.4 Å. DFT was run at 2 of its 6 tops, and at 5 of rival paths.", "highest_top": {"energy_above_the_free_gas_eV": {"r²SCAN+rVV10": 1.32, "rev-vdW-DF2": 1.39, "PBE0-D3(BJ)": 1.2, "r²SCAN": 1.43}, "r²SCAN+rVV10": {"it_is": "a converged saddle", "zero-point_energy_above_the_free_gas's_eV": 0.18, "gas's_wavenumbers_per_cm": [650, 840, 990, 1480, 3350], "gas's_bonds_Å": [0.8], "nearest_contacts_Å": "H···O 1.53, H···O 2.08, H···Al 2.29, H···La 2.38, H···O 2.40, H···La 2.48", "gas's_Bader_charge": -0.09, "from_its_centre_to_the_untouched_film's_nearest_atom_Å": 1.73, "film's_largest_move_Å": "O 0.84", "film's_strain_energy_eV": 0.56, "part_of_that_which_stays_once_the_film_is_relaxed_without_the_gas_eV": 0.04, "film's_bonds_changed": {"broken": {"La–O": 1}, "made": {"La–O": 1}}, "gas's_atoms_from_its_centre_Å": "H -0.26 0.27 0.13; H 0.26 -0.27 -0.13", "film's_atoms_within_4_Å_of_that_centre": "O 1.28 -1.35 -0.50; La 1.27 -0.22 2.03; O -2.25 0.86 -0.02; La -1.34 -0.92 -1.91; O 0.13 2.29 -1.10; Al -1.22 2.34 -0.02; O -1.06 -0.09 2.60; Al -2.48 0.19 1.59; La 2.27 1.62 -1.06; Al 1.87 -1.52 -2.21; O -1.79 -2.84 -0.48; O -0.89 2.94 1.55; O 3.13 0.97 1.07; O 0.45 -1.40 -3.30; O 2.89 -0.12 -2.38; O 0.89 -2.62 2.54; O -3.19 -1.37 1.53; O 1.16 1.73 3.25; O -2.13 1.24 -3.11"}}, "barrier_to_diffusion_eV": {"r²SCAN+rVV10": 1.24, "rev-vdW-DF2": 1.23, "PBE0-D3(BJ)": 1.15, "r²SCAN": 1.21}}, "cell 2": {"search": "The potential tried 74 windows and relaxed 71 hops among 54 sites, in 49,674 force calls. The path repeats after 11.4 Å. DFT was run at 2 of its 10 tops, and at 4 of rival paths.", "highest_top": {"energy_above_the_free_gas_eV": {"r²SCAN+rVV10": 1.28, "rev-vdW-DF2": 1.29, "PBE0-D3(BJ)": 1.22, "r²SCAN": 1.4}, "r²SCAN+rVV10": {"it_is": "a converged saddle", "zero-point_energy_above_the_free_gas's_eV": 0.17, "gas's_wavenumbers_per_cm": [510, 760, 790, 1050, 4100], "gas's_bonds_Å": [0.756], "nearest_contacts_Å": "H···O 1.87, H···O 2.15, H···Al 2.24, H···Al 2.26, H···La 2.36, H···O 2.40", "gas's_Bader_charge": -0.06, "from_its_centre_to_the_untouched_film's_nearest_atom_Å": 1.13, "film's_largest_move_Å": "O 1.06", "film's_strain_energy_eV": 0.6, "film's_bonds_changed": {"broken": {"La–O": 1}}, "gas's_atoms_from_its_centre_Å": "H 0.28 0.22 -0.13; H -0.28 -0.22 0.13", "film's_atoms_within_4_Å_of_that_centre": "O 2.11 0.46 0.15; Al 1.52 0.04 1.72; O -2.23 0.20 0.91; La -1.89 0.28 -1.50; O 0.01 -0.85 2.43; Al -1.61 -1.29 1.61; O -0.30 -1.41 -2.20; O 0.11 1.63 -2.15; La 1.94 -1.02 -1.81; O -1.51 -2.55 0.37; O 1.24 1.64 2.48; La 2.10 2.57 -1.16; O 0.30 3.72 0.42; O 2.52 -1.21 2.52; O -2.20 2.99 -0.70; Al 0.49 3.18 2.07"}}, "barrier_to_diffusion_eV": {"r²SCAN+rVV10": 1.22, "rev-vdW-DF2": 1.16, "PBE0-D3(BJ)": 1.23, "r²SCAN": 1.23}, "the_step_across_that_top_in_r²SCAN+rVV10": {"gas's_move_Å": 4.5, "film's_largest_move_Å": 0.3, "smallest_ring_found_that_the_gas_passes_through": "Al₂La₂O₄", "top_above_the_minima_on_its_two_sides,_at_the_relaxations'_settings_eV": [1.21, 0.59]}}, "cell 3": {"search": "The potential tried 72 windows and relaxed 57 hops among 36 sites, in 37,709 force calls. The path repeats after 11.4 Å. DFT was run at 1 of its 6 tops, and at 4 of rival paths.", "highest_top": {"energy_above_the_free_gas_eV": {"r²SCAN+rVV10": 1.36, "rev-vdW-DF2": 1.39, "PBE0-D3(BJ)": 1.22, "r²SCAN": 1.46}, "r²SCAN+rVV10": {"it_is": "a converged saddle", "zero-point_energy_above_the_free_gas's_eV": 0.19, "gas's_wavenumbers_per_cm": [550, 610, 1050, 1180, 4090], "gas's_bonds_Å": [0.757], "nearest_contacts_Å": "H···O 1.89, H···O 2.00, H···Al 2.29, H···La 2.32, H···O 2.51, H···O 2.58", "gas's_Bader_charge": -0.04, "from_its_centre_to_the_untouched_film's_nearest_atom_Å": 1.83, "film's_largest_move_Å": "La 0.50", "film's_strain_energy_eV": 0.69, "film's_bonds_changed": "none", "gas's_atoms_from_its_centre_Å": "H 0.04 0.32 -0.20; H -0.04 -0.32 0.20", "film's_atoms_within_4_Å_of_that_centre": "O 1.18 1.78 0.15; O 0.88 -0.78 1.92; Al 1.11 0.95 1.72; La -1.45 -1.04 -1.49; O -1.97 1.72 -0.75; O 0.26 -2.56 -1.03; O -0.35 0.69 -2.79; O -0.21 1.86 2.50; La 2.50 -2.15 0.63; Al -0.23 -1.81 2.85; Al -1.44 2.03 -2.38; La -0.48 3.44 0.31; O -3.27 -1.31 0.34; O 3.67 0.11 0.32; O -1.89 -1.31 2.98; O 2.52 1.60 2.56"}}, "barrier_to_diffusion_eV": {"r²SCAN+rVV10": 1.38, "rev-vdW-DF2": 1.36, "PBE0-D3(BJ)": 1.3, "r²SCAN": 1.36}, "the_step_across_that_top_in_r²SCAN+rVV10": {"gas's_move_Å": 4.3, "film's_largest_move_Å": 0.1, "smallest_ring_found_that_the_gas_passes_through": "AlLa₃O₄", "top_above_the_minima_on_its_two_sides,_at_the_relaxations'_settings_eV": [0.99, 1.34]}}, "cell 4": {"search": "The potential tried 73 windows and relaxed 88 hops among 54 sites, in 55,444 force calls. The path repeats after 11.4 Å. DFT was run at 1 of its 7 tops, and at 5 of rival paths.", "highest_top": {"energy_above_the_free_gas_eV": {"r²SCAN+rVV10": 1.18, "rev-vdW-DF2": 1.25, "PBE0-D3(BJ)": 1.11, "r²SCAN": 1.29}, "r²SCAN+rVV10": {"it_is": "a converged saddle", "zero-point_energy_above_the_free_gas's_eV": 0.18, "gas's_wavenumbers_per_cm": [530, 760, 820, 930, 4200], "gas's_bonds_Å": [0.75], "nearest_contacts_Å": "H···O 1.81, H···O 1.87, H···Al 2.14, H···Al 2.49, H···O 2.50, H···La 2.57", "gas's_Bader_charge": -0.06, "from_its_centre_to_the_untouched_film's_nearest_atom_Å": 1.79, "film's_largest_move_Å": "O 0.40", "film's_strain_energy_eV": 0.41, "film's_bonds_changed": "none", "gas's_atoms_from_its_centre_Å": "H -0.37 0.03 0.01; H 0.37 -0.03 -0.01", "film's_atoms_within_4_Å_of_that_centre": "O 1.85 0.18 -1.04; O -2.05 -0.26 0.79; Al -1.05 0.55 1.98; O -0.11 -1.69 -1.82; O 0.07 1.88 1.76; La 0.89 2.44 -0.51; Al 1.62 -1.48 -1.60; O -0.06 -0.72 2.73; La -2.49 -1.05 -1.33; O -0.43 1.91 -2.56; La -0.77 -2.91 1.55; Al 3.48 0.31 -0.47; O 2.45 -2.62 -0.56; O -3.20 1.16 -1.89; La 1.56 0.77 3.55; O -0.81 3.87 -0.33"}}, "barrier_to_diffusion_eV": {"r²SCAN+rVV10": 1.24, "rev-vdW-DF2": 1.26, "PBE0-D3(BJ)": 1.23, "r²SCAN": 1.24}, "the_step_across_that_top_in_r²SCAN+rVV10": {"gas's_move_Å": 6.1, "film's_largest_move_Å": 0.2, "smallest_ring_found_that_the_gas_passes_through": "Al₂La₂O₄", "top_above_the_minima_on_its_two_sides,_at_the_relaxations'_settings_eV": [0.68, 1.25]}}, "cell 5": {"search": "The potential tried 74 windows and relaxed 52 hops among 47 sites, in 41,021 force calls. The path repeats after 11.2 Å. DFT was run at 2 of its 7 tops, and at 9 of rival paths. It found a dip beside the highest, and so searched on beyond that.", "highest_top": {"energy_above_the_free_gas_eV": {"r²SCAN+rVV10": 1.45, "rev-vdW-DF2": 1.5, "PBE0-D3(BJ)": 1.32, "r²SCAN": 1.55}, "r²SCAN+rVV10": {"it_is": "a converged saddle", "zero-point_energy_above_the_free_gas's_eV": 0.19, "gas's_wavenumbers_per_cm": [660, 810, 970, 1350, 3620], "gas's_bonds_Å": [0.783], "nearest_contacts_Å": "H···O 1.61, H···O 2.18, H···O 2.21, H···La 2.39, H···La 2.46, H···Al 2.53", "gas's_Bader_charge": -0.06, "from_its_centre_to_the_untouched_film's_nearest_atom_Å": 1.61, "film's_largest_move_Å": "O 0.63", "film's_strain_energy_eV": 0.8, "film's_bonds_changed": {"broken": {"La–O": 3}, "made": {"La–O": 2}}, "gas's_atoms_from_its_centre_Å": "H -0.12 0.04 -0.37; H 0.12 -0.04 0.37", "film's_atoms_within_4_Å_of_that_centre": "O -0.69 0.06 -1.88; O 1.86 1.04 1.13; O -0.78 -1.64 1.61; La 0.00 2.30 0.85; La 0.93 -2.34 0.07; Al -2.15 -0.59 1.37; O -2.05 1.16 1.55; Al -1.89 -1.21 -1.78; O -2.89 -1.11 -0.22; O 0.57 2.95 -1.19; Al 0.37 0.29 -3.27; O -1.10 -2.76 -1.56; La 3.17 0.89 -0.83; O 3.18 -1.56 -1.18; O 2.10 0.62 -3.11"}}, "barrier_to_diffusion_eV": {"r²SCAN+rVV10": 1.46, "rev-vdW-DF2": 1.47, "PBE0-D3(BJ)": 1.35, "r²SCAN": 1.43}, "the_step_across_that_top_in_r²SCAN+rVV10": {"gas's_move_Å": 1.3, "film's_largest_move_Å": 1.1, "smallest_ring_found_that_the_gas_passes_through": "Al₂La₄O₆", "top_above_the_minima_on_its_two_sides,_at_the_relaxations'_settings_eV": [0.4, 0.04]}}}, "notes_on_the_results": {"doubts": ["The gas broke up or bonded to the film in r²SCAN+rVV10's runs at 1 of 55 sites and tops. Those runs are left out. Many starts force it into tight places, so that share isn't a likelihood. Such a reaction could hold it more tightly, or carry it through in another form. A path also has to go round any hop in which it reacts, which can make the barrier far higher.", "In r²SCAN+rVV10 the gas reacts with the film on its way down from cell 1's highest top. That top is still counted, but the gas wouldn't stay whole on that path.", "In cell 2, 1 of r²SCAN+rVV10's relaxations to a site didn't converge, so a lower site may have been missed.", "The search in cell 3 stopped at its limit, so a lower path is more likely to have been missed there.", "At cell 3's lowest site, the relaxation stopped at its limit, with forces of up to 0.04 eV/Å."]}, "run_times": ["r²SCAN+rVV10 relaxation and vibrations of the free gas, in VASP (2 atoms): 198 s on 16 vCPUs (AMD EPYC).", "single points in r²SCAN+rVV10, then rev-vdW-DF2, then r²SCAN, then PBE0-D3(BJ), in VASP, 16 runs (2 to 107 atoms): 162 to 9,755 s each on 16 vCPUs (AMD EPYC, Intel Xeon).", "r²SCAN+rVV10 relaxation of the film alone, in VASP, 10 runs (105 atoms): 484 to 6,739 s each on 16 vCPUs (AMD EPYC, Intel Xeon).", "the search for sites and paths with the learned potential PET-MAD-S 1.6, 5 runs (107 atoms): 3,345 to 10,772 s each on 16 vCPUs (AMD EPYC, Intel Xeon).", "r²SCAN+rVV10 relaxation of the gas at a site, in VASP, 20 runs (107 atoms): 379 to 3,597 s each on 16 vCPUs (AMD EPYC, Intel Xeon).", "r²SCAN+rVV10 search for the saddle at a top, in VASP, 36 runs (107 atoms): 583 to 13,044 s each on 16 vCPUs (AMD EPYC, Intel Xeon).", "r²SCAN+rVV10 relaxations from both sides of the highest top, in VASP, 5 runs (107 atoms): 1,478 to 4,346 s each on 16 vCPUs (AMD EPYC, Intel Xeon).", "single points in r²SCAN+rVV10, in VASP, 10 runs (105 atoms): 675 to 5,273 s each on 16 vCPUs (AMD EPYC, Intel Xeon).", "r²SCAN+rVV10 vibrations of the gas in the held film, in VASP, 10 runs (107 atoms): 1,061 to 1,688 s each on 16 vCPUs (AMD EPYC, Intel Xeon)."]}